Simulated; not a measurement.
{"property": "formation energy and charge levels of a defect in a 2D semiconductor or insulator", "host": "monolayer SnS (puckered)", "formula": "SnS", "defect": "Bi on a site of Sn", "symbol": "Bi_Sn", "series": ["Atoms on a site of Sn, in monolayer SnS, with what is put in changing", "Monolayers with Bi on the site of a cation, with the host changing"], "method": "Plane-wave PAW DFT in our DFT code, on a free-standing monolayer that repeats only in its plane, with no symmetry and no vibrations. r²SCAN+rVV10 made 84 rough relaxations in a cell of 48 sites at one k-point, from different sites, remade bonds, random moves and net spins, and from the lowest neutral shapes among 120 relaxations in a learned potential. The search had no starts from the learned potential PET-MAD. In 3,051 other cases its starts gave a neutral form over 0.1 eV (4% of a typical gap) below the other first starts' in 1.0%, and such a form of another defect in 2.4%. That test covered only neutral states. r²SCAN+rVV10 relaxed the lowest few at each charge in the main cell of 100 sites at Γ, and HSE06, which has no dispersion here, relaxed the lowest few of those, and each charge's shape at the next. r²SCAN+rVV10 also tried HSE06's lowest. rev-vdW-DF2 relaxed only r²SCAN+rVV10's lowest, or failing that HSE06's. Each of these three functionals has its own lattice, which is held. Forces were brought under 0.025 eV/Å. The charges from −2 to +2 were tried. The screened hybrid is a single point on HSE06's structure. It is r²SCAN with a share of exact exchange that follows the sheet's calculated screening, from 10% at short range to 100% at long range. Spin–orbit coupling is only in the values that name it, which are single points with any moment along the normal. Each listed charge's lowest state in the main cell was tested by our DFT code's search for lower electronic states. A charged cell is corrected to a lone defect by our own form of the dielectric-slab correction (after Komsa and others, Phys. Rev. X 4, 031044), with r²SCAN+rVV10's static polarisabilities and the far atoms' potentials.", "lab_check_and_known_error": "This kind missed its lab check for levels, sites and ionisation energies, and passed it for the type of doping. The levels were measured by tunnelling in Mo and W dichalcogenides on substrates, while these sheets are free, and are themselves uncertain by 0.1 to 0.35 eV. With spin–orbit shifts added, HSE06's one-electron levels missed 21 measured depths by 0.30 eV on average (14% of the gap, against a mark of 10%), mostly by being shallower, and ordered 87% of clearly different pairs rightly. Its charge transition levels missed 12 by 0.29 eV (15%), the screened hybrid's by 0.27 (14%), and both ordered only 55% rightly. HSE06 had the measured type of doping in 24 of 26 cases, and the site, shape or spin in 10 of 14, some of them measured on thicker crystals, and two hosts' ionisation energies missed by 3% on average. Before doubtful measurements were set aside those were 25 of 29, 10 of 15 and, for three hosts, 6%. No formation energy was checked against a measurement. In r²SCAN+rVV10, and mostly in Mo and W dichalcogenides, a cell about twice as large moved formation energies and levels by 0.02 eV on average (under 1% of the mean energy or gap), though a shallow carrier's can move by 0.2. In that functional VASP repeated 49 formation energies to 0.02 eV on average (0.7% of their mean size), and 99 levels to under 0.01 eV (0.3% of the gap). In 59 cases from across this kind, a search with three times the starts found an HSE06 state that was over 0.1 eV lower (4% of a typical gap) at 10 of 195 charges, by up to 0.85 eV, though at none in a Mo or W dichalcogenide.", "definitions": "A defect counts as named while its guests stay near their sites and no other atom leaves its own by most of a bond. Other defects of the same atoms, such as swaps, weren't searched in full. Charge transition levels are thermodynamic, between the lowest shapes and spins found at each charge, and include the weakly screened energy of charging a sheet in vacuum. Of the band gaps, only the screened hybrid's and G₀W₀'s have that energy too, so a level just beyond another method's edge (a negative depth) can be inside a free sheet's gap. The screened hybrid's depths can be a few tenths of an eV too large, as its gap is mostly wider than G₀W₀'s and lacks spin–orbit coupling. A substrate or a dielectric would narrow the gap, and make donors and acceptors shallower. A carrier spreads over the cell if its mean weight on the outer half of the atoms is over 60% of that on all. A charge that is only such a carrier isn't counted, and a method that doesn't hold a charge has no value for its levels. A defect that is positive at mid-gap acts as a donor, and one that is negative as an acceptor, while a neutral one may still be a deep trap. There two charges are given where a level lies within 0.1 eV, and a neutral defect's spread carrier counts as given up. The screening length is 2π times the in-plane polarisability. One-electron levels are Kohn–Sham eigenvalues above that method's valence band, aligned by the far atoms with no charge correction. They're among the ten bands on either side of the last filled one, less those that spread over the cell. Without spin or spin–orbit coupling each holds two electrons. HSE06's solid reservoirs have r²SCAN+rVV10's cells, which are scaled to its own minimum unless they hold layers, chains or molecules. In a limit that is rich in one of the host's elements, the monolayer sets the other's, and no further compound is considered. A method in which the monolayer is unstable against its elements has no such limits. Heights count from the bent sheet, and nearest atoms are in Å from the defect's middle, with z along the normal. Moments are Hirshfeld's. A small v is a vacancy.", "notes": ["Bi_Sn(-1) bends or strains the whole cell, so its energy depends on the cell's size.", "Bi_Sn(-2) fits the model of its charge poorly, so its correction is less sure.", "At the charge +2, r²SCAN+rVV10 didn't hold a further hole at the defect.", "In the screened hybrid the charge -2 is stable over less than 0.15 eV, which is within the method's error."], "host_values": {"lattice_constants_Å": {"HSE06": [3.965, 4.439], "r²SCAN+rVV10": [3.959, 4.353], "rev-vdW-DF2": [4.053, 4.243]}, "bonds_in_HSE06_Å": {"Sn–S": [2.57, 2.66]}, "band_gap_eV": {"HSE06": 2.23, "screened hybrid": 3.08, "r²SCAN+rVV10": 1.87, "rev-vdW-DF2": 1.51, "r²SCAN+rVV10 with spin–orbit coupling": 1.79, "G₀W₀ from r²SCAN, on HSE06's structure": 3.07}, "valence_band_from_the_vacuum_eV": {"HSE06": -5.21, "screened hybrid": -5.67, "r²SCAN+rVV10": -4.95, "rev-vdW-DF2": -4.79, "r²SCAN+rVV10 with spin–orbit coupling": -4.96}, "static_screening_length_in_r²SCAN+rVV10_Å": 79.6, "carriers_trapped_by_the_perfect_sheet": {"about": "In the same cells and methods, the sheet with no defect was searched for a pair of holes or of electrons that traps itself, from joined atoms and broken bonds, and in HSE06 for a single carrier, from a few distortions. A positive depth means that they are lower trapped than in the band, and a negative one that the state is metastable. No barrier to trapping was calculated, and none of this was checked against a measurement.", "states": [{"carriers": "an electron", "structure_in_HSE06": "Of the host's atoms, these have drawn together: S–Sn from 3.37 to 2.67 Å. Of the host's atoms, these have drawn apart: S–Sn from 2.66 to 3.12 Å, S–Sn from 2.66 to 3.15 Å and S–Sn from 2.66 to 3.26 Å. The sheet bends by 0.3 Å across the cell. The largest moment is 0.31 μB, on Sn.", "transition": "(0/-1)", "below_the_conduction_band_eV": {"HSE06": -0.44, "screened hybrid": -0.01}}, {"carriers": "two electrons", "structure_in_HSE06": "Of the host's atoms, these have drawn together: S–Sn from 3.37 to 2.61 Å, S–Sn from 3.37 to 2.69 Å, S–Sn from 3.37 to 2.75 Å and Sn–Sn from 4.16 to 3.01 Å. Of the host's atoms, these have drawn apart: S–Sn from 2.66 to 3.18 Å, S–Sn from 2.66 to 3.24 Å and S–Sn from 2.66 to 3.52 Å. The sheet bends by 0.4 Å across the cell.", "transition": "(0/-2)", "below_the_conduction_band_eV": {"HSE06": -0.16, "screened hybrid": 0.28, "r²SCAN+rVV10": -0.3}}, {"carriers": "a hole", "structure_in_HSE06": "No bond is made or broken. The sheet bends by 0.2 Å across the cell. The largest moment is 0.32 μB, on Sn.", "transition": "(+1/0)", "above_the_valence_band_eV": {"HSE06": -0.15, "screened hybrid": 0.23}}, {"carriers": "two holes", "structure_in_HSE06": "Of the host's atoms, these have drawn together: S–Sn from 3.37 to 2.60 Å (×2). Of the host's atoms, these have drawn apart: S–Sn from 2.66 to 3.47 Å (×2). The sheet bends by 0.5 Å across the cell.", "transition": "(+2/0)", "above_the_valence_band_eV": {"HSE06": -0.08, "screened hybrid": 0.26, "r²SCAN+rVV10": -0.36}}]}, "formation_energy_eV_per_formula_unit": {"HSE06": -0.82, "r²SCAN+rVV10": -0.77, "rev-vdW-DF2": -0.83}}, "formation_energy_when_neutral_eV": {"from solid Bi (R-3m) and α-Sn": {"HSE06": 1.31, "r²SCAN+rVV10": 1.23, "rev-vdW-DF2": 1.2}, "on the two limits": "They are lower bounds, since a guest's own compounds with the host's elements may form first, which can raise them by several eV.", "Sn-rich, with Bi from solid Bi (R-3m)": {"HSE06": 1.31, "r²SCAN+rVV10": 1.23, "rev-vdW-DF2": 1.2}, "S-rich, with Bi from solid Bi (R-3m)": {"HSE06": 0.49, "r²SCAN+rVV10": 0.47, "rev-vdW-DF2": 0.37}}, "charge_with_the_Fermi_level_at_mid_gap": {"HSE06": "+1", "screened hybrid": "+1", "r²SCAN+rVV10": "+1", "rev-vdW-DF2": "+1"}, "charges_stable_within_the_gap": {"HSE06": [1, -1], "screened hybrid": [1, -1, -2]}, "charge_transition_levels": [{"transition": "(+1/0)", "from_the_vacuum_eV": {"HSE06": -3.61, "screened hybrid": -3.74, "r²SCAN+rVV10": -3.74, "rev-vdW-DF2": -3.73, "r²SCAN+rVV10 with spin–orbit coupling": -3.95}, "above_the_valence_band_eV": {"HSE06": 1.6, "screened hybrid": 1.93, "r²SCAN+rVV10": 1.22, "rev-vdW-DF2": 1.06, "r²SCAN+rVV10 with spin–orbit coupling": 1.01}, "below_the_conduction_band_eV": {"HSE06": 0.63, "screened hybrid": 1.15, "r²SCAN+rVV10": 0.65, "rev-vdW-DF2": 0.45, "r²SCAN+rVV10 with spin–orbit coupling": 0.77}, "notes_on_the_results": {"caution": ["In HSE06 the charge 0 is never the lowest (negative U)."]}}, {"transition": "(0/-1)", "from_the_vacuum_eV": {"HSE06": -3.81, "screened hybrid": -3.84, "r²SCAN+rVV10": -3.62, "rev-vdW-DF2": -3.49, "r²SCAN+rVV10 with spin–orbit coupling": -3.65}, "above_the_valence_band_eV": {"HSE06": 1.4, "screened hybrid": 1.83, "r²SCAN+rVV10": 1.34, "rev-vdW-DF2": 1.3, "r²SCAN+rVV10 with spin–orbit coupling": 1.31}, "below_the_conduction_band_eV": {"HSE06": 0.83, "screened hybrid": 1.25, "r²SCAN+rVV10": 0.53, "rev-vdW-DF2": 0.21, "r²SCAN+rVV10 with spin–orbit coupling": 0.48}, "notes_on_the_results": {"caution": ["In HSE06 the charge 0 is never the lowest (negative U)."]}}, {"transition": "(-1/-2)", "from_the_vacuum_eV": {"HSE06": -2.87, "screened hybrid": -2.93, "r²SCAN+rVV10": -2.94, "rev-vdW-DF2": -2.87, "r²SCAN+rVV10 with spin–orbit coupling": -3.0}, "above_the_valence_band_eV": {"HSE06": 2.34, "screened hybrid": 2.75, "r²SCAN+rVV10": 2.02, "rev-vdW-DF2": 1.92, "r²SCAN+rVV10 with spin–orbit coupling": 1.96}, "below_the_conduction_band_eV": {"HSE06": -0.11, "screened hybrid": 0.34, "r²SCAN+rVV10": -0.15, "rev-vdW-DF2": -0.42, "r²SCAN+rVV10 with spin–orbit coupling": -0.18}, "notes_on_the_results": {"caution": ["In HSE06 and the screened hybrid the perfect sheet's own level for trapped electrons is deeper than this one or within 0.2 eV of it, so in this step the defect holds them little better, if at all."]}}, {"transition": "(+1/-1)", "from_the_vacuum_eV": {"HSE06": -3.71, "screened hybrid": -3.79, "r²SCAN+rVV10": -3.68, "rev-vdW-DF2": -3.61, "r²SCAN+rVV10 with spin–orbit coupling": -3.8}, "above_the_valence_band_eV": {"HSE06": 1.5, "screened hybrid": 1.88, "r²SCAN+rVV10": 1.28, "rev-vdW-DF2": 1.18, "r²SCAN+rVV10 with spin–orbit coupling": 1.16}, "below_the_conduction_band_eV": {"HSE06": 0.73, "screened hybrid": 1.2, "r²SCAN+rVV10": 0.59, "rev-vdW-DF2": 0.33, "r²SCAN+rVV10 with spin–orbit coupling": 0.63}}], "agreement_of_the_methods": "HSE06, r²SCAN+rVV10 and rev-vdW-DF2 agree on the sign of the formation energy from the elements, and span 0.11 eV, or 8% of the largest. HSE06, screened hybrid, r²SCAN+rVV10 and rev-vdW-DF2 agree on its charge at mid-gap. From the vacuum, the 4 functionals' (+1/0) levels span 0.13 eV, or 6% of HSE06's gap. From the vacuum, the 4 functionals' (0/-1) levels span 0.35 eV, or 16% of HSE06's gap. From the vacuum, the 4 functionals' (-1/-2) levels span 0.07 eV, or 3% of HSE06's gap. From the vacuum, the 4 functionals' (+1/-1) levels span 0.18 eV, or 8% of HSE06's gap.", "states": [{"charge": 1, "method": "HSE06", "net_spin_μB": 0, "structure": "One Bi lies 0.20 Å inwards and 0.15 Å sideways from a site of Sn, with 3 S at 2.52 and 2.63 (×2) Å.", "Bader_charges_e": ["Bi +1.30"], "one_electron_levels_in_the_gap_eV": {"HSE06": [], "r²SCAN+rVV10 with spin–orbit coupling": ["1.44 (×2): empty"]}, "charge_correction_eV": 0.53, "nearest_atoms": ["Bi 0.00 0.00 1.17", "S 0.00 0.42 -1.31", "S -1.96 -1.74 1.03", "S 1.96 -1.74 1.03", "S 1.94 2.55 1.00", "S -1.95 2.55 1.00"]}, {"charge": 0, "method": "HSE06", "net_spin_μB": 1, "structure": "One Bi lies 0.11 Å outwards and 0.10 Å sideways from a site of Sn, with 2 S at 2.64 Å. From it, that site's other neighbours are 1 S at 3.08 Å. The sheet bends by 0.2 Å across the cell.", "largest_moments_μB": ["Bi 0.63", "S 0.14"], "Bader_charges_e": ["Bi +0.95"], "one_electron_levels_in_the_gap_eV": {"HSE06": ["0.98: up, filled, 51% on Bi, 33% on S, 16% on Sn", "2.16: down, empty, 36% on Bi, 34% on Sn, 30% on S"], "r²SCAN+rVV10 with spin–orbit coupling": ["0.74: filled", "1.28: empty"]}, "nearest_atoms": ["Bi 0.00 0.00 1.44", "S -1.95 -1.74 1.09", "S 1.95 -1.74 1.09", "S 0.00 0.36 -1.62", "S 1.92 2.48 0.89", "S -1.92 2.49 0.89"], "next_states_found": [{"higher_by_eV": {"HSE06": 0.03}, "net_spin_μB": 1, "structure": "One Bi lies 0.05 Å inwards and 0.22 Å sideways from a site of Sn, with 2 S at 2.52 and 2.64 Å. From it, that site's other neighbours are 1 S at 3.25 Å."}]}, {"charge": -1, "method": "HSE06", "net_spin_μB": 0, "structure": "One Bi lies 0.71 Å inwards and 0.16 Å sideways from a site of Sn, with 2 S at 2.58 and 2.61 Å and 1 Sn at 3.04 Å. From it, that site's other neighbours are 1 S at 3.30 Å. Of the host's atoms, these have drawn together: S–Sn from 3.37 to 2.63 Å, S–Sn from 3.37 to 2.76 Å and S–Sn from 3.37 to 2.77 Å. Of the host's atoms, these have drawn apart: S–Sn from 2.66 to 3.20 Å and S–Sn from 2.66 to 3.38 Å. The sheet bends by 0.4 Å across the cell.", "Bader_charges_e": ["Bi +0.71"], "one_electron_levels_in_the_gap_eV": {"HSE06": ["0.51: filled, 38% on Sn, 34% on S, 29% on Bi"], "r²SCAN+rVV10 with spin–orbit coupling": ["0.40 (×2): filled"]}, "charge_correction_eV": 0.49, "nearest_atoms": ["Bi 0.00 0.00 0.58", "S -0.27 1.01 -1.78", "S -2.16 -1.45 0.77", "Sn 1.67 -1.97 -1.03", "S 2.30 -2.18 1.49", "S 1.80 2.80 0.86", "S -2.16 2.91 0.72", "Sn -2.14 -2.25 -1.66", "Sn 1.95 2.45 -1.67"], "next_states_found": [{"higher_by_eV": {"HSE06": 0.18}, "net_spin_μB": 0, "structure": "One Sn lies 0.33 Å outwards and 1.01 Å sideways from a site of Sn, with 2 S at 2.55 and 2.70 Å and 1 Bi at 3.01 Å. From it, that site's other neighbours are 2 S at 3.57 and 4.01 Å. One Bi lies 0.18 Å outwards and 0.55 Å sideways from a site of Sn, with 2 S at 2.56 and 2.58 Å and 1 Sn at 3.01 Å. From it, that site's other neighbours are 1 S at 3.52 Å. Those two sites are 3.97 Å apart, in one plane of atoms. The sheet bends by 0.5 Å across the cell."}, {"higher_by_eV": {"HSE06": 0.68}, "net_spin_μB": 0, "structure": "One Bi lies 0.29 Å outwards and 0.06 Å sideways from a site of Sn, with 2 S at 2.69 Å. From it, that site's other neighbours are 1 S at 3.52 Å. The sheet bends by 0.2 Å across the cell."}]}, {"charge": -2, "method": "HSE06", "net_spin_μB": 1, "structure": "One S lies 0.94 Å outwards and 0.68 Å sideways from a site of S, with 1 Bi at 2.60 Å and 2 Sn at 2.60 Å. One Bi lies 1.30 Å inwards and 0.17 Å sideways from a site of Sn, with 1 S at 2.60 Å and 2 Sn at 3.02 and 3.19 Å. From it, that site's other neighbours are 2 S at 3.12 and 3.27 Å. Those two sites are 2.57 Å apart. Of the host's atoms, these have drawn together: S–Sn from 3.37 to 2.70 Å. Of the host's atoms, these have drawn apart: S–Sn from 2.66 to 3.13 Å and S–Sn from 2.66 to 3.33 Å. The sheet bends by 0.3 Å across the cell.", "largest_moments_μB": ["Bi 0.44", "S 0.07", "Sn 0.07"], "Bader_charges_e": ["S -0.98", "Bi +0.40"], "one_electron_levels_in_the_gap_eV": {"HSE06": ["0.40: up, filled, 39% on Sn, 34% on S, 27% on Bi", "0.85: up, filled, 36% on S, 34% on Bi, 30% on Sn", "0.51: down, filled, 40% on Sn, 32% on S, 28% on Bi", "1.73: down, empty, 38% on Sn, 32% on S, 30% on Bi"], "r²SCAN+rVV10 with spin–orbit coupling": ["0.19: filled", "0.28: filled", "0.85: filled", "1.26: empty"]}, "charge_correction_eV": 2.02, "nearest_atoms": ["S 0.00 0.79 -2.21", "Bi 0.00 -0.54 0.02", "Sn 2.18 2.15 -1.87", "Sn -2.19 2.17 -1.87", "Sn 1.71 -2.59 -1.39", "S -2.21 -2.44 1.14", "Sn -1.92 -2.67 -1.38", "S 2.28 -2.61 1.12", "S 1.96 2.41 0.68", "S -1.96 2.42 0.67", "Sn 3.85 -0.47 1.23", "S 3.86 0.08 -1.30", "Sn -3.89 -0.41 1.25", "S -3.90 0.12 -1.28"], "next_states_found": [{"higher_by_eV": {"HSE06": 0.44}, "net_spin_μB": 1, "structure": "One Sn lies 0.44 Å outwards and 0.97 Å sideways from a site of Sn, with 2 S at 2.60 and 2.70 Å and 1 Bi at 2.95 Å. From it, that site's other neighbours are 2 S at 3.56 and 4.04 Å. One Bi lies 0.59 Å outwards and 0.66 Å sideways from a site of Sn, with 1 S at 2.57 Å and 1 Sn at 2.95 Å. From it, that site's other neighbours are 2 S at 3.15 and 3.58 Å. Those two sites are 3.97 Å apart, in one plane of atoms. Of the host's atoms, these have drawn together: S–Sn from 3.37 to 2.78 Å. The sheet bends by 0.5 Å across the cell."}, {"higher_by_eV": {"HSE06": 0.48}, "net_spin_μB": 1, "structure": "One Bi lies 0.55 Å outwards and 0.74 Å sideways from a site of Sn, with 1 S at 2.62 Å and 1 Sn at 2.94 Å. From it, that site's other neighbours are 2 S at 3.15 and 3.73 Å. Of the host's atoms, these have drawn apart: S–Sn from 2.66 to 3.37 Å. The sheet bends by 0.4 Å across the cell."}]}], "lowest_neutral_shapes_of_the_search": [{"method": "r²SCAN+rVV10, roughly, in the small cell", "above_the_lowest_eV": 0.0, "net_spin_μB": 1, "structure": "One Bi lies 0.09 Å outwards and 0.07 Å sideways from a site of Sn, with 2 S at 2.65 Å. From it, that site's other neighbours are 1 S at 3.04 Å."}, {"method": "r²SCAN+rVV10, roughly, in the small cell", "above_the_lowest_eV": 0.12, "net_spin_μB": 1, "structure": "One Bi lies 0.21 Å sideways from a site of Sn, with 2 S at 2.54 and 2.67 Å. From it, that site's other neighbours are 1 S at 3.20 Å."}], "run_times": ["r²SCAN+rVV10 single point in our DFT code (48 atoms): 20 s on 4 vCPUs (AMD EPYC).", "r²SCAN+rVV10 rough relaxations of the search, up to eight in turn, in our DFT code, 20 runs (48 atoms): 58 to 6,083 s each on 4 vCPUs (AMD EPYC 9755).", "relaxations with a learned potential, and not DFT (48 atoms): 5 s on one shared H100.", "r²SCAN+rVV10 single point in our DFT code, 6 runs (100 atoms): 27 to 157 s each on 16 vCPUs (AMD EPYC, AMD EPYC 9755, Intel Xeon 6975P-C).", "r²SCAN+rVV10 relaxation in our DFT code, 12 runs (100 atoms): 108 to 661 s each on 16 vCPUs (AMD EPYC 9755, Intel Xeon 6975P-C).", "HSE06 single point in our DFT code (100 atoms): 14 s on one H100.", "HSE06 relaxation in our DFT code, 15 runs (100 atoms): 11 to 37 s each on one H100.", "HSE06 search for a lower electronic state in our DFT code, 5 runs (100 atoms): 26 to 34 s each on one H100.", "r²SCAN+rVV10 search for a lower electronic state in our DFT code, 4 runs (100 atoms): 224 to 392 s each on 16 vCPUs (AMD EPYC 9755).", "screened hybrid single point in our DFT code (100 atoms): 29 s on one H100.", "screened hybrid single point with a search for a lower electronic state in our DFT code, 4 runs (100 atoms): 35 to 111 s each on one H100.", "rev-vdW-DF2 single point in our DFT code (100 atoms): 29 s on 16 vCPUs (AMD EPYC).", "rev-vdW-DF2 relaxation with a search for a lower electronic state in our DFT code, 4 runs (100 atoms): 145 to 295 s each on 16 vCPUs (AMD EPYC 9755).", "r²SCAN+rVV10 spin–orbit single point in our DFT code (100 atoms): 15 s on one H200.", "r²SCAN+rVV10 spin–orbit single point with a search for a lower electronic state in our DFT code, 4 runs (100 atoms): 11 to 27 s each on one H100."]}